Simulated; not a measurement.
{"series": "The ions of RuF₃₋ₙClₙ, in the gas", "what_changes": "the number of F ligands that Cl replaces, n", "about": "These values are gathered from the members' own records, and the series may have further members that aren't given here. A pair of members is compared in the methods that have both. The methods disagree on it if two put it in opposite orders, each by more than any stated margin, and it's otherwise too close to tell if one is within that margin. Signs are counted likewise. A percentage is null where the mean size is within the margin. Agreement between methods doesn't show that they're right.", "quantities": [{"quantity": "the vertical ionisation energy, in eV", "methods_and_checks": ["Single points in PySCF, in a triple-zeta basis with diffuse functions (quadruple zeta for CCSD(T)), on ωB97X-D3(BJ) structures, with a shared spin–orbit shift and, unless the value is vertical, zero-point energy. A member may never have been made. The check that follows covers only the members that are marked as within it. On 24 measured vertical ionisation energies of transition metals' compounds (d⁰ and d¹⁰ halides and oxides, metallocenes and two carbonyls), ωB97M-V is off by a mean of 0.22 eV (2.3%), which passes the limit of 5% that was set beforehand, as do its trends."], "members": [{"member": "RuF3", "ωB97M-V": 11.12, "PBE0-D3(BJ)": 10.87, "r²SCAN-D4": 10.43, "B2GP-PLYP-D3(BJ)": 10.84, "CCSD(T)": 10.9}, {"member": "RuF2Cl", "ωB97M-V": 10.58, "PBE0-D3(BJ)": 10.32, "r²SCAN-D4": 9.94, "B2GP-PLYP-D3(BJ)": 10.51, "CCSD(T)": 10.35}, {"member": "RuFCl2", "note": "In B2GP-PLYP-D3(BJ), RuFCl2 slid away from the electronic state that it started in.", "ωB97M-V": 10.19, "PBE0-D3(BJ)": 9.89, "r²SCAN-D4": 9.63, "B2GP-PLYP-D3(BJ)": 9.77, "CCSD(T)": 9.95}, {"member": "RuCl3", "ωB97M-V": 9.9, "PBE0-D3(BJ)": 9.58, "r²SCAN-D4": 9.35, "B2GP-PLYP-D3(BJ)": 9.52, "CCSD(T)": 9.67}], "agreement": {"margin": 0.05, "all methods": {"on_each_member's_sign": {"agree": 4, "disagree": 0}, "on_each_pair's_order": {"agree": 6, "disagree": 0}}, "PBE0-D3(BJ) against ωB97M-V": {"on_each_member's_sign": {"agree": 4, "disagree": 0}, "on_each_pair's_order": {"agree": 6, "disagree": 0}, "mean_difference": -0.282, "mean_absolute_difference_as_percent_of_the_mean_size": 2.7, "mean_absolute_difference_in_changes_between_members_as_percent_of_their_mean_size": 6.2}, "r²SCAN-D4 against ωB97M-V": {"on_each_member's_sign": {"agree": 4, "disagree": 0}, "on_each_pair's_order": {"agree": 6, "disagree": 0}, "mean_difference": -0.61, "mean_absolute_difference_as_percent_of_the_mean_size": 5.8, "mean_absolute_difference_in_changes_between_members_as_percent_of_their_mean_size": 12.3}, "B2GP-PLYP-D3(BJ) against ωB97M-V": {"on_each_member's_sign": {"agree": 4, "disagree": 0}, "on_each_pair's_order": {"agree": 6, "disagree": 0}, "mean_difference": -0.288, "mean_absolute_difference_as_percent_of_the_mean_size": 2.8, "mean_absolute_difference_in_changes_between_members_as_percent_of_their_mean_size": 28.4}, "CCSD(T) against ωB97M-V": {"on_each_member's_sign": {"agree": 4, "disagree": 0}, "on_each_pair's_order": {"agree": 6, "disagree": 0}, "mean_difference": -0.23, "mean_absolute_difference_as_percent_of_the_mean_size": 2.2, "mean_absolute_difference_in_changes_between_members_as_percent_of_their_mean_size": 1.5}}}, {"quantity": "the adiabatic ionisation energy, in eV", "methods_and_checks": ["Single points in PySCF, in a triple-zeta basis with diffuse functions (quadruple zeta for CCSD(T)), on ωB97X-D3(BJ) structures, with a shared spin–orbit shift and, unless the value is vertical, zero-point energy. A member may never have been made. Each ion has the lowest form that any start reached. Other isomers weren't searched for, and may lie lower. The check that follows covers only the members that are marked as within it. On 23 measured adiabatic ionisation energies of transition metals' compounds (small oxides, carbonyls, Cp compounds and three monofluorides), ωB97M-V is off by a mean of 0.22 eV (2.9%), which passes the limit of 5% that was set beforehand, as do its trends."], "members": [{"member": "RuF3", "note": "The methods disagree on the spin of RuF3⁺: the quintet is lower in PBE0-D3(BJ) and r²SCAN-D4, by up to 0.10 eV. The relaxed RuF3⁺ is taken as the triplet in every method.", "ωB97M-V": 10.71, "PBE0-D3(BJ)": 10.6, "r²SCAN-D4": 10.34, "B2GP-PLYP-D3(BJ)": 10.59, "CCSD(T)": 10.69}, {"member": "RuF2Cl", "note": "The triplet of RuF2Cl⁺ lies too close to its quintet to be sure of its spin.", "ωB97M-V": 10.46, "PBE0-D3(BJ)": 10.2, "r²SCAN-D4": 9.88, "B2GP-PLYP-D3(BJ)": 10.16, "CCSD(T)": 10.27}, {"member": "RuFCl2", "note": "In B2GP-PLYP-D3(BJ), RuFCl2 slid away from the electronic state that it started in. The quintet of RuFCl2⁺ lies too close to its triplet to be sure of its spin.", "ωB97M-V": 10.02, "PBE0-D3(BJ)": 9.82, "r²SCAN-D4": 9.58, "B2GP-PLYP-D3(BJ)": 9.63, "CCSD(T)": 9.86}, {"member": "RuCl3", "ωB97M-V": 9.7, "PBE0-D3(BJ)": 9.48, "r²SCAN-D4": 9.25, "B2GP-PLYP-D3(BJ)": 9.3, "CCSD(T)": 9.51}], "agreement": {"margin": 0.05, "all methods": {"on_each_member's_sign": {"agree": 4, "disagree": 0}, "on_each_pair's_order": {"agree": 6, "disagree": 0}}, "PBE0-D3(BJ) against ωB97M-V": {"on_each_member's_sign": {"agree": 4, "disagree": 0}, "on_each_pair's_order": {"agree": 6, "disagree": 0}, "mean_difference": -0.198, "mean_absolute_difference_as_percent_of_the_mean_size": 1.9, "mean_absolute_difference_in_changes_between_members_as_percent_of_their_mean_size": 13.5}, "r²SCAN-D4 against ωB97M-V": {"on_each_member's_sign": {"agree": 4, "disagree": 0}, "on_each_pair's_order": {"agree": 6, "disagree": 0}, "mean_difference": -0.46, "mean_absolute_difference_as_percent_of_the_mean_size": 4.5, "mean_absolute_difference_in_changes_between_members_as_percent_of_their_mean_size": 18.4}, "B2GP-PLYP-D3(BJ) against ωB97M-V": {"on_each_member's_sign": {"agree": 4, "disagree": 0}, "on_each_pair's_order": {"agree": 6, "disagree": 0}, "mean_difference": -0.302, "mean_absolute_difference_as_percent_of_the_mean_size": 3.0, "mean_absolute_difference_in_changes_between_members_as_percent_of_their_mean_size": 26.8}, "CCSD(T) against ωB97M-V": {"on_each_member's_sign": {"agree": 4, "disagree": 0}, "on_each_pair's_order": {"agree": 6, "disagree": 0}, "mean_difference": -0.14, "mean_absolute_difference_as_percent_of_the_mean_size": 1.4, "mean_absolute_difference_in_changes_between_members_as_percent_of_their_mean_size": 15.6}}}, {"quantity": "the adiabatic electron affinity, in eV", "methods_and_checks": ["Single points in PySCF, in a triple-zeta basis with diffuse functions (quadruple zeta for CCSD(T)), on ωB97X-D3(BJ) structures, with a shared spin–orbit shift and, unless the value is vertical, zero-point energy. A member may never have been made. Each ion has the lowest form that any start reached. Other isomers weren't searched for, and may lie lower. The check that follows covers only the members that are marked as within it. On 36 measured adiabatic electron affinities of transition metals' compounds (mostly oxides and carbonyls, with only two halides), ωB97M-V is off by a mean of 0.20 eV (9.8%), which passes the limit of 12% that was set beforehand, as do its trends."], "members": [{"member": "RuF3", "ωB97M-V": 2.99, "PBE0-D3(BJ)": 2.79, "r²SCAN-D4": 2.67, "B2GP-PLYP-D3(BJ)": 3.02, "CCSD(T)": 3.11}, {"member": "RuF2Cl", "ωB97M-V": 3.19, "PBE0-D3(BJ)": 2.95, "r²SCAN-D4": 2.83, "B2GP-PLYP-D3(BJ)": 3.15, "CCSD(T)": 3.26}, {"member": "RuFCl2", "note": "In B2GP-PLYP-D3(BJ), RuFCl2 slid away from the electronic state that it started in.", "ωB97M-V": 3.58, "PBE0-D3(BJ)": 3.33, "r²SCAN-D4": 3.12, "B2GP-PLYP-D3(BJ)": 3.52, "CCSD(T)": 3.59}, {"member": "RuCl3", "ωB97M-V": 3.87, "PBE0-D3(BJ)": 3.59, "r²SCAN-D4": 3.38, "B2GP-PLYP-D3(BJ)": 3.66, "CCSD(T)": 3.82}], "agreement": {"margin": 0.05, "all methods": {"on_each_member's_sign": {"agree": 4, "disagree": 0}, "on_each_pair's_order": {"agree": 6, "disagree": 0}}, "PBE0-D3(BJ) against ωB97M-V": {"on_each_member's_sign": {"agree": 4, "disagree": 0}, "on_each_pair's_order": {"agree": 6, "disagree": 0}, "mean_difference": -0.243, "mean_absolute_difference_as_percent_of_the_mean_size": 7.1, "mean_absolute_difference_in_changes_between_members_as_percent_of_their_mean_size": 8.3}, "r²SCAN-D4 against ωB97M-V": {"on_each_member's_sign": {"agree": 4, "disagree": 0}, "on_each_pair's_order": {"agree": 6, "disagree": 0}, "mean_difference": -0.408, "mean_absolute_difference_as_percent_of_the_mean_size": 12.0, "mean_absolute_difference_in_changes_between_members_as_percent_of_their_mean_size": 20.1}, "B2GP-PLYP-D3(BJ) against ωB97M-V": {"on_each_member's_sign": {"agree": 4, "disagree": 0}, "on_each_pair's_order": {"agree": 6, "disagree": 0}, "mean_difference": -0.07, "mean_absolute_difference_as_percent_of_the_mean_size": 2.5, "mean_absolute_difference_in_changes_between_members_as_percent_of_their_mean_size": 24.4}, "CCSD(T) against ωB97M-V": {"on_each_member's_sign": {"agree": 4, "disagree": 0}, "on_each_pair's_order": {"agree": 6, "disagree": 0}, "mean_difference": 0.0375, "mean_absolute_difference_as_percent_of_the_mean_size": 1.8, "mean_absolute_difference_in_changes_between_members_as_percent_of_their_mean_size": 18.8}}}, {"quantity": "the peak of the total cross section for ionisation by electrons, in Å²", "methods_and_checks": ["The binary-encounter-Bethe (BEB) model, on PySCF's Hartree–Fock orbitals with its threshold moved to DFT's ionisation energy, or on G₀W₀'s levels from ωB97X-D3(BJ). Both have core potentials beyond Ne. On 1 measured peak cross section of a transition metal's compound, BEB on Hartree–Fock's levels is off by 0.30 Å² (2.0%), but that is too few to judge."], "members": [{"member": "RuF3", "BEB on Hartree–Fock's levels": 6.84, "BEB on G₀W₀'s levels": 8.69}, {"member": "RuF2Cl", "BEB on Hartree–Fock's levels": 8.78, "BEB on G₀W₀'s levels": 10.8}, {"member": "RuFCl2", "note": "Hartree–Fock settled in another electronic state than DFT's, so the sum on its levels is rougher than usual. In B2GP-PLYP-D3(BJ), RuFCl2 slid away from the electronic state that it started in.", "BEB on Hartree–Fock's levels": 10.7, "BEB on G₀W₀'s levels": 12.9}, {"member": "RuCl3", "BEB on Hartree–Fock's levels": 12.9, "BEB on G₀W₀'s levels": 15.4}], "agreement": {"BEB on G₀W₀'s levels against BEB on Hartree–Fock's levels": {"on_each_member's_sign": {"agree": 4, "disagree": 0}, "on_each_pair's_order": {"agree": 6, "disagree": 0}, "mean_difference": 2.14, "mean_absolute_difference_as_percent_of_the_mean_size": 21.9, "mean_absolute_difference_in_changes_between_members_as_percent_of_their_mean_size": 10.6}}}, {"quantity": "the mean static electronic polarisability, in Å³", "methods_and_checks": ["ωB97M-V without its VV10 term, in PySCF, with all electrons in x2c-TZVPPall and diffuse functions. The polarisability is the electronic part alone, from the dipole in small static fields. The check that follows covers only the members that are marked as within it. On 16 measured polarisabilities (of hydrides, halides, three metallocenes and OsO4), ωB97M-V is off by a mean of 0.31 Å³ (3.6%), which passes the limit of 6% that was set beforehand, as do its trends."], "members": [{"member": "RuF3", "ωB97M-V": 5.25}, {"member": "RuF2Cl", "ωB97M-V": 8.29}, {"member": "RuFCl2", "note": "In B2GP-PLYP-D3(BJ), RuFCl2 slid away from the electronic state that it started in.", "ωB97M-V": 10.3}, {"member": "RuCl3", "ωB97M-V": 12.8}]}]}